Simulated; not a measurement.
{"formula": "CaAu5Ga2", "space_group": "Immm", "property": "optical response and colour of a metal", "method": {"name": "r²SCAN", "program": "dft", "known_error": "In our tests on 21 metals, its reflectance near 633 nm missed the measured one by 4 percentage points in the median, but by 19 to 28 in copper, TiN and AuAl₂, and in an earlier test by 38 in VN."}, "notes": ["The spectrum is that of independent particles, without local fields or spin–orbit coupling. The free electrons' damping isn't calculated, but taken as 0.1 eV. The transitions between bands are smeared by 0.1 eV, and their lifetimes, which would smooth peaks and dips, are left out.", "A reflectance is a flat surface's at normal incidence, and the colour is that of its mirror reflection in daylight. They and ε are means over polarisations. The film is free-standing and has that mean ε, and the sunlight is AM1.5G. The sphere is far smaller than the wavelength, and a value for a range is a mean over photon energy.", "r²SCAN puts the filled d bands of Au too high, so any transitions from them begin too low, in a true metal by some tenths of an eV.", "The lowest plasmon is taken as the first energy at which ε₁ rises through zero with an ε₂ under 2, or under 5 if that zero is sharp. The strongest peak of energy loss can lie far higher. Over 8 eV ε₁ often grazes zero, so the plasmon can be many eV wide, and another zero could have counted. Its energy hasn't been tested against measurement."], "values": {"unscreened_plasma_energy_of_free_electrons_eV": 5.67, "least_unscreened_plasma_energy_over_polarisations_eV": 5.41, "polarisation_of_plasmon_and_onset": "along b", "lowest_plasmon_eV": 11.53, "interband_onset_eV": null, "reflectance_percent": {"450 nm": 64, "550 nm": 72, "633 nm": 72, "650 nm": 72}, "permittivity_at_633_nm": {"ε1": -14, "ε2": 17}, "interband_ε2": {"0.5 eV": 81, "0.75 eV": 49, "1 eV": 42, "1.25 eV": 31, "1.5 eV": 25, "2 eV": 16, "3 eV": 6.0, "5 eV": 5.1}, "plasmonic_quality_−ε1/ε2_at_633_nm": 0.84, "colour_CIELAB": {"L*": 88, "a*": -3, "b*": 6, "C*": 7}, "sunlight_absorbed_by_an_opaque_piece_percent": 28, "daylight_through_a_10_nm_film_percent": 27, "width_of_hyperbolic_range_eV": 0.0, "absorption_of_a_small_sphere_in_water_um2_per_um3": {"400 to 700 nm": 24, "700 to 1350 nm": 3.4}, "mean_interband_ε2_from_800_to_2500_nm": 42}, "structure": {"cell": {"a": 4.095, "b": 7.145, "c": 10.787}, "sites": [["Ca", "2a", 0, 0, 0], ["Au", "2d", 0.5, 0, 0.5], ["Au", "8l", 0, 0.2066, 0.3655], ["Ga", "4j", 0.5, 0, 0.2577]], "relaxed_in": "r²SCAN", "starting_structure": "a calculated one from the Alexandria database"}, "ground_state": {"method": "r²SCAN", "program": "dft", "energy_above_hull_meV_per_atom": 54, "magnetic_order": "none"}, "notes_on_the_results": {"notes": ["The free electrons' plasma energy is 5.67 eV (5.5 along a, 6.0 along b and 5.4 along c). The plasmon is given for light polarised along b, where the crystal conducts best. That polarisation's ε₁ first rises through zero at 4.07 eV, but with an ε₂ of 4.8 that is too damped to count as a plasmon. With such a loss a zero counts only if its width is under a fifth of its energy, and this one's width is 2.62 eV. The lowest zero that is sharp, or has little loss, is the plasmon at 11.53 eV.", "For light polarised along b, the ε₂ of the transitions between bands is already over 1 at 0.3 eV, the lowest energy that is looked at, so no onset is given. A clear window, in which it stays under 1 just above the plasmon, is looked for only where the plasmon lies under 5 eV.", "At 633 nm, by axis, ε is −12 + 19i along a, −16 + 9.9i along b and −14 + 20i along c. Depending on the polarisation, it reflects 67% along a, 78% along b and 70% along c, a contrast of 11 points.", "The absorption of a small sphere of it in water has no strong, clear peak between 0.5 and 5 eV, but rises to 88 μm² per μm³ by 5 eV. The sphere's plasmon needs ε₁ near −3.5 and a small ε₂.", "From 4.07 eV to 4.72 eV, ε₁ is negative for one polarisation and positive for another, and that is the widest of several such stretches. But to count as hyperbolic it has to be larger in size than ε₂ in both, and no such range is 0.05 eV wide. Within that stretch it comes nearest at 4.24 eV, where ε is −1.2 + 6.1i along a, 0.45 + 5.3i along b and −2.8 + 6.8i along c."]}, "run_times": {"this_property": ["r²SCAN single point with independent-particle optics (8 atoms, 384 k-points, 96-point k-mesh for the optics, 119 bands, k·p interpolation between the k-points): 91 s on 4 vCPUs (AMD EPYC)."]}}